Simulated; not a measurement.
{"formula": "LiInS2", "space_group": "Pna2_1", "property": "the band gap as a Kohn–Sham gap plus an explicit derivative discontinuity", "method": {"name": "the GLLB-SC potential, starting from the crystal as relaxed in r²SCAN", "program": "GPAW 26.7.0", "run_in": "GLLB-SC", "in_general": "Kuisma and colleagues' potential (2010) models exact exchange, and jumps when an electron is added. It runs self-consistently on the ground state's structure, in any antiferromagnetic order, without spin–orbit coupling. Against measured gaps (Tran and Blaha's list, 2017), at measured cells, ours err by 0.35 eV without bias for 29 common s–p semiconductors. They average 0.8 eV too high for 19 wide-gap insulators, and 0.9 too low for four copper(I) compounds. GPAW gives the levels and the discontinuity, and our own scripts find the band edges. Any check in JDFTx uses pseudopotentials from an atomic solver of our own, since it can't read GPAW's files."}, "structure": {"cell": {"a": 6.934, "b": 8.095, "c": 6.527}, "sites": [["Li", "4a", 0.0852, 0.1242, 0], ["In", "4a", 0.0812, 0.6256, 0.0019], ["S", "4a", 0.081, 0.6279, 0.3818], ["S", "4a", 0.083, 0.1231, 0.3751]], "relaxed_in": "r²SCAN", "starting_structure": "a measured one from the Crystallography Open Database"}, "values": {"band_gap_in_GLLB-SC_in_eV": 4.06, "excess_of_the_least_direct_gap_over_the_band_gap_in_GLLB-SC_in_eV": 0}, "notes_on_the_results": {"notes": ["Band gap in GLLB-SC, by GPAW, on the structure that r²SCAN gave: 4.06 eV, direct, at Γ.", "The Kohn–Sham levels lie 2.81 eV apart, and the derivative discontinuity raises the empty ones by 1.25 eV.", "Band gap in r²SCAN itself, by our DFT code in the ground state: 2.76 eV, direct, at Γ."]}, "run_times": {"this_calculation": ["GPAW, GLLB-SC ground state and band-edge search (16 atoms, 36 k-points): 4.0 min on 16 vCPUs (Intel Xeon)."]}}